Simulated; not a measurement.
{"defect": "a dangling bond on Si, backed by three Si (a centre of the Pb family)", "passivant": "F", "place": "0.9 Å into the Si from interface 1, Si(001) under Si₄O₅N₂", "stack": "Si₄O₅N₂ on Si(001)", "series": ["one dangling bond's passivants (at H119, a dangling bond on Si, backed by three Si (a centre of the Pb family)) in a stack of Si₄O₅N₂ on Si(001), by the passivant", "F on the dangling bonds in a stack of Si₄O₅N₂ on Si(001)"], "model": "The clean cell has 236 atoms and is 11.5 × 11.5 Å in the plane. It repeats 18 Å of Si and 11 Å of amorphous Si₄O₅N₂, with no vacuum. In the plane the Si has r²SCAN's lattice constant (a = 5.444 Å). The film is one small, fully bonded network of about 2.4 g/cm³, which stands in for the glass. The channel's atoms with one, two and three bonds to O or N number 4, 4 and 1 at interface 1, and 4, 5 and 3 at interface 2. The cell is one of 48 networks that were annealed by switching bonds under a model of springs, with six H atoms on chosen sorts of site. The learned potential PET-MAD relaxed the lowest, and r²SCAN chose among eight for a low energy, a clean gap, a small field in the channel and a usual density. The cell was aged until 47 anneals and pushes with PET-MAD proposed nothing that r²SCAN put 0.01 eV lower. r²SCAN then relaxed its atoms and its period. A real interface has many local structures, and this is only one.", "method": "Plane-wave PAW DFT in our DFT code, with waves that fade out about a cutoff of 510 eV and end at 561, the one k-point (¼, ¼, ¼) and 0.01 eV of Gaussian smearing. The meta-GGA r²SCAN and the screened hybrid HSE06 each relaxed all the atoms, at a fixed lattice. The learned potential PET-MAD, which knows no charge, relaxed 10 starts of the bare defect and 40 with the passivant, and proposed their forms. Rough neutral single points, and then the relaxed states' orbitals, suggested which charges could be stable with the Fermi level between about -1.6 and 2.7 eV on HSE06's scale below. No charge past ±4 was tried, nor past ±2 in a cell that differs from the clean one only by an O atom or an added H. r²SCAN relaxed the likeliest forms, and any that were built by rule, with the charge +1, 0 or −1 when bare and 0 with the passivant. In each charge that the passivated one held, it also relaxed any new form among the lowest two that another learned potential found from those forms and 32 or more distortions. For the passivated defect that search had two rounds, whose starts and forms are counted together, repeats included. The second had more and other distortions, and handed up to twice as many forms to r²SCAN. HSE06 relaxed the lowest of them, and further starts. Each charge's lowest state was then solved again with a free spin and a search for lower electronic states. A charge counts only if it stays at the defect, and its periodic images are removed by this study's own solution of Komsa and Pasquarello's model for layered dielectrics. The single points are only of the charges that HSE06 holds. So small a cell can't show a shallow level. A layer's band edges are calculated apart, in the same functional on a k-mesh, and lined up by the potential at its inner atoms. They are the bulk material's, and lack a thin layer's confinement, though a monolayer's are those of the lone sheet. A crystal's have r²SCAN's shift from spin–orbit coupling, which nothing else has, and a glass's lie in the tails of its bands. No energy has vibrations or temperature.", "known_errors": "Against 10 measured activation energies of H₂'s reaction with dangling bonds and of the H's loss, with zero-point terms, HSE06 was 0.35 eV off on average (16% of their size). That missed our marks, but beat predicting no change between like cases. The others' mean misses were: HISS 0.36 eV (17%), r²SCAN 0.39 eV (18%). At the Si and Ge of a channel, its barriers counted from H₂ in the gas were on average 0.33 eV too low (21%), and its energies to free an H atom 0.48 eV too high (18%). Some of the measured barriers count from H₂ dissolved in the oxide, which could move that first error by 0.1 eV (6%) either way. Those are all in Si, SiGe, SiC or SiO₂, and no other material's, passivant's or step's energy was checked. r²SCAN's anharmonic X–H stretches were on average 2.6% from 12 measured ones, some of them on free surfaces. That failed our check, as it did no better between like cases than predicting no change. Against 10 measured levels of dangling bonds at Si and SiC under SiO₂, HSE06 was 0.58 eV off on average (28% of the gap). That failed our check, as it did no better between like cases than predicting no change. On Si its +1/0 levels were on average 0.31 eV too low (28%), and its 0/−1 levels 0.13 eV too high (12%). On SiC those of a C adatom over a second-layer C, which may not be the measured centre, were 2.01 eV too high (62%). Against 46 measured levels of main-group defects in bulk crystals, placed in the middle of such stacks' channels, HSE06 gave a value for 43, and was 0.13 eV off on average (7% of the gap). That missed our marks, but beat predicting no change between like cases. Against 24 measured levels of transition metals placed likewise, HSE06 was 0.18 eV off on average (13% of the gap). That passed our check. Against 9 measured levels in insulators, which are less surely assigned, HSE06 gave a value for 7, and was 0.54 eV off on average (8% of the insulator's calculated gap), mostly too low. That missed our marks, but beat predicting no change between like cases. Against 36 measured valence offsets at insulators, HSE06 was 0.73 eV off on average (36% of their size), mostly too low. That missed our marks, but beat predicting no change between like cases. HSE06's isotropic hyperfine couplings were a median of 22% from 9 measured ones. That missed our marks, but beat predicting no change between like cases. A 4×4 k-mesh moved r²SCAN's formation energies of seven defects by up to 0.03 eV (about 1%) in a stack on Si that is 12 Å wide, and a Si vacancy's by 0.18 eV (about 5%) in one of 11 Å. The search for forms had one round unless the method says two, and it can miss a lower one, above all in a glass. After one round, a harder search put some charge over 0.1 eV lower in r²SCAN in 18 of 70 random defects, by 0.55 eV on average (19% of those formation energies) and up to 1.3. After two, a third round did so in 8 of 50 others, by 0.47 eV on average (23% of those formation energies) and up to 1.0. A state with fewer than two unpaired electrons had our DFT code's light search for lower electronic states, and its standard one lowered none of 180 such states. In 139 defects, VASP's r²SCAN levels on the same structures differed by 0.02 eV on average (0.8% of the first layer's HSE06 gap). In 73 cases drawn at random, a wider search from another seed found a passivated form over 0.1 eV lower in r²SCAN for 21, by up to 3.44 eV (74% of its binding energy). In 69 cases, VASP's r²SCAN binding energy on the same structures differed by 0.03 eV on average (0.5%).", "notes": ["The stack was built round an H atom at this site, so a larger passivant may have less room than one that was there as the insulator grew.", "In each charge the search preferred forms in which the passivant stays as a cap on that atom. One with other bonds can be lower.", "The lone interstitial: In HSE06's charge +1 it brings the new bonds Si75–F237 and Si84–F237. In HSE06's charge −1 it brings the new bond Si82–F237.", "Bare: At a level outside the gap of Si, one of the two charges would in time give its carrier to those bands. It stays at the defect here, since this thin cell's gap is wider or its own atoms hold it.", "With the passivant: No other charge was run, as no form had an orbital at the defect that could take one in that range. This cell can't show a shallow level."], "conventions": "Edges, levels and orbitals count from each functional's own valence edge of Si, where that layer comes nearest to the bare defect, though a lone interstitial inside that layer counts from the edge at its own place. A built-in field makes that edge vary with depth, which moves any energy that changes the charge. A binding energy is what it takes to remove the passivant, and a reaction energy is negative where passivation gives energy off. An energy at an edge or at mid-gap has the Fermi level there in Si, and each defect in its lowest held charge. Atoms keep their numbers in the clean stack, added ones follow those, and z runs across the layers. Each near atom is at its periodic image nearest the defect, so a bond may cross the cell's edge. An IAO charge is an atom's charge in our DFT code's intrinsic atomic orbitals.", "band_edges_eV": {"HSE06": {"Si": {"valence": 0.0, "conduction": 1.13}, "amorphous Si₄O₅N₂": {"valence": -2.5, "conduction": 3.51}}, "HISS": {"Si": {"valence": 0.0, "conduction": 1.41}, "amorphous Si₄O₅N₂": {"valence": -2.82, "conduction": 4.04}}, "TASK": {"Si": {"valence": 0.0, "conduction": 1.0}, "amorphous Si₄O₅N₂": {"valence": -2.38, "conduction": 4.25}}, "r²SCAN": {"Si": {"valence": 0.0, "conduction": 0.76}, "amorphous Si₄O₅N₂": {"valence": -2.1, "conduction": 2.94}}, "G₀W₀ from HSE06, in the bulk crystal, on HSE06's scale, with no like correction to the defect's levels": {"known_error": "G₀W₀'s edges aren't shown to be better than the hybrids'. It has no vertex terms or vibrations, its gap of Si is 1.41 eV, or 26% over the 1.12 measured at room temperature, and a start from r²SCAN made seven crystals' gaps 6 to 15% narrower.", "Si": {"valence": -0.55, "conduction": 0.86}}}, "binding_energy_eV": {"against a free F atom": {"with both in charge 0": {"HSE06": 5.12, "HISS": 5.21, "r²SCAN": 5.28}, "at the valence edge": {"HSE06": 5.12, "HISS": 5.21, "r²SCAN": 5.28}, "at mid-gap": {"HSE06": 5.12, "HISS": 5.21, "r²SCAN": 5.28}, "at the conduction edge": {"HSE06": 5.07, "HISS": 5.21, "r²SCAN": 5.28}}, "against interstitial F, as found at one place 5.3 Å into the Si": {"at the valence edge, where HSE06 gives that the charge +1": {"HSE06": 1.72, "r²SCAN": 1.92}, "at mid-gap, where HSE06 gives that the charge +1": {"HSE06": 2.29, "r²SCAN": 2.3}, "at the conduction edge, where HSE06 gives that the charge −1": {"HSE06": 2.38, "r²SCAN": 2.48}}}, "reaction_energy_at_mid-gap_eV": {"exchanging atoms with F₂ molecules": {"HSE06": -4.34, "HISS": -4.56, "r²SCAN": -4.43}, "from HF, giving off 1/2 H₂": {"HSE06": -1.44, "HISS": -1.52, "r²SCAN": -1.61}}, "effect on the gap of Si": {"bare, it has a deep level in the gap; with the passivant, it is neutral across the gap": ["HSE06"], "bare, it is neutral across the gap; with the passivant, it is neutral across the gap": ["HISS", "r²SCAN"]}, "lowest_held_charges_as_the_Fermi_level_rises_through_that_gap": {"bare": {"HSE06": ["0", "−1"], "HISS": ["0"], "TASK": ["0", "−1"], "r²SCAN": ["0"]}, "passivated": {"HSE06": ["0"], "HISS": ["0"], "r²SCAN": ["0"]}}, "charge_transition_levels_eV": {"bare": {"+1/0": {"HSE06": -0.16, "HISS": -0.07, "TASK": -0.35}, "0/−1": {"HSE06": 1.08, "HISS": 1.42, "TASK": 0.94, "r²SCAN": 0.83}}, "passivated": "No deep level was found."}, "agreement_of_the_functionals": {"spread_of_the_binding_energy_at_mid-gap": "0.16 eV, or 3% of HSE06's binding energy", "all_give_the_reaction_with_the_elements_one_sign": true, "all_give_one_effect_on_the_gap": false}, "bare_at_mid-gap_in_HSE06": [{"charge": "0", "net_spin_moment_mu_B": 1, "atoms": [{"atom": "Si112", "bonds_angstrom": {"Si103": 2.292, "Si104": 2.311, "Si118": 2.33}, "bond_angles_degrees": [116.6, 119.2, 124.2], "iao_charge": -0.13, "iao_charge_in_the_clean_stack": -0.01}], "largest_move_of_a_host_atom_angstrom": {"within 5 Å": 0.31, "beyond": 0.02}, "hirshfeld_spins": {"Si112": 0.58}, "hyperfine_couplings_MHz": [{"atom": "Si112", "isotope": "Si-29", "isotropic": -100.7, "principal_values": [-250.7, -26.3, -25.3]}, {"atom": "Si94", "isotope": "Si-29", "isotropic": -36.2, "principal_values": [-42.1, -33.6, -32.9]}, {"atom": "Si118", "isotope": "Si-29", "isotropic": 35.6, "principal_values": [32.3, 34.5, 40.0]}, {"atom": "Si93", "isotope": "Si-29", "isotropic": -33.9, "principal_values": [-39.4, -31.3, -30.8]}], "localised_orbitals": [{"eV": -0.19, "spin": "up", "filling": 1.0, "share_on_the_near_atoms": 0.6, "largest_shares": {"Si112": 0.35}}, {"eV": 1.33, "spin": "down", "filling": 0.0, "share_on_the_near_atoms": 0.54, "largest_shares": {"Si112": 0.3}}], "included_correction_for_periodic_images_eV": 0.0}], "passivated_in_HSE06": [{"charge": "0", "net_spin_moment_mu_B": 0, "atoms": [{"atom": "F237", "bonds_angstrom": {"Si112": 1.641}, "iao_charge": -0.56}, {"atom": "Si112", "bonds_angstrom": {"F237": 1.641, "Si103": 2.323, "Si104": 2.351, "Si118": 2.365}, "bond_angles_degrees": [93.2, 95.5, 100.2, 115.3, 118.0, 123.2], "iao_charge": 0.49, "iao_charge_in_the_clean_stack": -0.01}], "new_bonds_angstrom": {"Si112–F237": 1.64}, "largest_move_of_a_host_atom_angstrom": {"within 5 Å": 0.12, "beyond": 0.02}, "included_correction_for_periodic_images_eV": 0.0, "near_atoms_angstrom": {"Si112": [-0.01, -0.82, -0.01], "F237": [0.01, 0.82, 0.01], "Si118": [0.09, -0.99, 2.34], "Si104": [1.99, -1.06, -1.22], "Si103": [-1.96, -1.18, -1.23], "N134": [-0.7, 0.57, 2.88], "O222": [0.22, 2.9, 1.56], "Si93": [-1.93, 0.8, -2.57], "N139": [1.8, -1.02, 2.58], "Si97": [1.91, 0.89, -2.57], "O213": [-3.07, 0.18, 1.5], "Si109": [-0.05, 3.48, 0.05], "Si100": [-2.02, 2.72, -1.19], "Si105": [1.85, 2.91, -1.28], "Si180": [0.16, 2.14, 2.99], "Si117": [-3.63, -0.97, 0.44], "Si157": [-2.43, 0.4, 2.99], "Si113": [3.82, -0.97, 0.29], "N129": [-0.56, -2.49, 3.04]}}], "run_times": ["r²SCAN relaxation in our DFT code, 31 runs (235 to 237 atoms): 60 to 428 s each on 16 vCPUs (AMD EPYC, AMD EPYC 9755, Intel Xeon, Intel Xeon 6975P-C).", "search of the defect's forms with the learned potential PET-MAD, 5 runs (235 to 237 atoms): 192 to 318 s each on 16 vCPUs (AMD EPYC, Intel Xeon).", "r²SCAN single point with a search for lower states in our DFT code, 11 runs (235 to 237 atoms): 84 to 332 s each on 16 vCPUs (AMD EPYC, AMD EPYC 9755, Intel Xeon, Intel Xeon 6975P-C).", "r²SCAN rough single points on the proposed forms in our DFT code, 10 runs (235 to 237 atoms): 30 to 381 s each on 16 vCPUs (AMD EPYC, AMD EPYC 9755, Intel Xeon, Intel Xeon 6975P-C).", "HSE06 relaxation in our DFT code, 7 runs (236 to 237 atoms): 197 to 3,247 s each on 16 vCPUs (AMD EPYC, Intel Xeon).", "HSE06 single point with a search for lower states in our DFT code, 4 runs (235 to 236 atoms): 29 to 34 s each on one H200.", "HSE06 relaxation in our DFT code, 3 runs (235 atoms): 13 to 20 s each on one H200.", "HISS single point with a search for lower states in our DFT code, 3 runs (235 to 236 atoms): 48 to 75 s each on one H200.", "HISS single point with a search for lower states in our DFT code (235 atoms): 53 s on one H100.", "TASK single point with a search for lower states in our DFT code, 4 runs (235 to 236 atoms): 90 to 273 s each on 16 vCPUs (AMD EPYC).", "relaxations with a learned potential, and not DFT, 8 runs (236 to 237 atoms): 4 to 10 s each on one shared H100.", "HSE06 single point with a search for lower states in our DFT code, 4 runs (236 to 237 atoms): 646 to 1,071 s each on 32 vCPUs (Intel Xeon).", "HISS single point with a search for lower states in our DFT code (236 atoms): 962 s on 32 vCPUs (AMD EPYC 9755)."]}